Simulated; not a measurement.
{"title": "SiH₂Cl₂(g) → SiH₂Cl* + Cl*, at the two atoms of one dimer (bare Si and bare Si) on otherwise H-covered Si(001)-2×1, with one Ga atom just under the site", "sort": "dissociative adsorption", "process": "epitaxy on Si from the vapour, or its doping, pretreatment or contamination", "equation": "SiH₂Cl₂(g) → SiH₂Cl* + Cl*", "surface": "H-covered Si(001)-2×1, with one Ga atom just under the site: rows of dimers, eight to a cell. Each dangling bond bears H, except at the reacting site. The site is the two atoms of one dimer (Si and Si), which are bare. What it costs to uncover a site isn't counted. In the equation, * marks a group on the surface.", "molecules": ["dichlorosilane"], "series": [{"series": "dissociative adsorption, as a guest atom changes (reaction: SiH₂Cl₂(g) → SiH₂Cl* + Cl*; crystal: Si; face: (001)-2×1; cover of the other sites: H; at the two atoms of one dimer (bare Si and bare Si))", "what_changes": "a guest atom", "here": "with one Ga atom just under the site"}, {"series": "dissociative adsorption, as the reaction changes (crystal: Si; face: (001)-2×1; cover of the other sites: H; a guest atom: with one Ga atom just under the site; at the two atoms of one dimer (bare Si and bare Si))", "what_changes": "the reaction", "here": "SiH₂Cl₂(g) → SiH₂Cl* + Cl*"}], "method": {"slab": "The slab has 7 atomic layers, and was built at the bulk's r²SCAN+rVV10 lattice constants. Its lowest two layers are held, as is the underside's ending of H. The top's reconstruction and cover were chosen, and weren't tested against others. For this record DFT relaxed all but the 64 held atoms of the slab's 158 (GaSi₁₁₁H₄₆), in a periodic cell of 15.37 by 15.37 Å at 90° (2.36 nm²) that is 27.5 Å high.", "dft": "Plane-wave PAW DFT in our DFT code, with a cutoff of 510 eV (around which the plane waves fade out), the single k-point (0.25, 0.25), Gaussian smearing of 0.02 eV and a dipole correction. Each gas is one molecule in a box, at the same cutoff. Structures were converged on r²SCAN+rVV10's own forces, to 0.03 eV/Å unless a doubt says otherwise, by our optimiser, in which a learned potential only chooses the next point. Each energy is then a single point with a search for lower electronic states, magnetic ones included. The values in HSE06-D3(BJ), rev-vdW-DF2 and RPBE are such single points on r²SCAN+rVV10's structures, and not those methods' own minima or saddles. RPBE has no dispersion term, so can put a state that dispersion binds, as it does a large adsorbed molecule, far too high.", "search": "Paths were searched with the potential PET-MAD (PET-MAD-S 1.6, learned from r²SCAN without spin), with D3(BJ) added. From 2 choices of reacting atoms it relaxed 112 poses with the bonds half made, tried to climb from 16 of them to saddles, and drove the bonds from 10 other starts, and found 8 paths, repeats included. 6 of the lowest paths were then tried in DFT. The record gives one that runs downhill from the gas if there is one, and otherwise the lowest, preferring those without side reactions. Each saddle has a negative curvature in DFT, and was followed down on both sides. A lower path, or another reaction altogether, may exist. Any barrier between the gas and the path's start wasn't searched for in DFT.", "zero_point_terms": "They are harmonic, from the vibrations of 11 atoms at and around the reacting bonds, with all the others held. Each is for r²SCAN+rVV10's own states, and needn't suit a method whose value is between others.", "warnings": "The optimiser's points go through the program's interface for dynamics, which can warn of a trajectory's energy whenever the search jumps to an unrelated structure. A real change of electronic state at a given structure shows against its single point, and is then listed as a doubt."}, "known_errors": ["This sort of step missed our check against measurements. Against 3 measured activation energies of hydrides' and HCl's sticking on Si(001) and Ge(001), with zero-point terms added and the lowest of our mechanisms for each, r²SCAN+rVV10 was off by 0.33 eV on average (98% of their mean size), and too low in each. On the same structures the error was 0.26 eV (77%) in HSE06-D3(BJ), 0.21 eV (62%) in rev-vdW-DF2, 0.19 eV (57%) in RPBE. An apparent activation energy of sticking is only a rough measure of the saddle's energy from the gas.", "In 94 random steps of this kind, a second search with two to four times the tries found a path more than 0.1 eV lower, or one with no barrier, in 6, where barriers averaged 1.0 eV. Six slower ones hadn't ended, and neither search can find a mechanism that wasn't among its routes.", "On our structures, mostly of non-metals, VASP's single points repeated 133 of r²SCAN+rVV10's barriers to 0.008 eV on average (1% of their mean size), and 159 reaction energies to 0.012 eV (1%). A finer k-mesh moved such values by under 0.01 eV on average (under 1%), and by 0.17 eV at most.", "Energies are electronic ones, extrapolated to no smearing, with no zero-point, thermal or entropy terms and no spin–orbit coupling. They hold for this slab and coverage, and the slab's size wasn't varied for this case."], "reacting_bonds": {"site_and_mechanism": "SiH₂Cl goes to a surface Si atom and Cl to the other", "bonds_to_form": ["Si159–Si11", "Cl160–Si12"], "bonds_to_break": ["Si159–Cl160"]}, "outcome": "One saddle was found on the path.", "values": [{"quantity": "barrier", "definition": "The energy of the saddle less that of the adsorbed complex. The path itself starts 0.19 eV above the latter, and no barrier between those two was calculated.", "eV": {"r²SCAN+rVV10": 0.42, "HSE06-D3(BJ)": 0.49, "rev-vdW-DF2": 0.38, "RPBE": 0.31}, "agreement": "The slab's 3 methods with dispersion span 0.11 eV, or 26% of r²SCAN+rVV10's value.", "zero_point_term_to_add_eV": {"r²SCAN+rVV10": -0.04}}, {"quantity": "saddle's energy from the gas", "definition": "The energy of the saddle less that of the reactants apart. It's negative where the saddle lies below the gas's level.", "eV": {"r²SCAN+rVV10": 0.03, "HSE06-D3(BJ)": -0.05, "rev-vdW-DF2": -0.01, "RPBE": 0.55}, "agreement": "The slab's 3 methods with dispersion lie on both sides of zero, and span 0.08 eV.", "zero_point_term_to_add_eV": {"r²SCAN+rVV10": -0.02}}, {"quantity": "reverse barrier", "definition": "The energy of the saddle less that of the path's end.", "eV": {"r²SCAN+rVV10": 1.71, "HSE06-D3(BJ)": 1.7, "rev-vdW-DF2": 1.66, "RPBE": 1.64}, "agreement": "The slab's 3 methods with dispersion span 0.05 eV, or 3% of r²SCAN+rVV10's value.", "zero_point_term_to_add_eV": {"r²SCAN+rVV10": -0.03}}, {"quantity": "largest rise", "definition": "Each method's own largest rise from one state to a later one, between the reactants and the products, among the states that it calculated. In r²SCAN+rVV10 it's from the adsorbed complex to the saddle.", "eV": {"r²SCAN+rVV10": 0.42, "HSE06-D3(BJ)": 0.49, "rev-vdW-DF2": 0.38, "RPBE": 0.55}, "agreement": "The slab's 3 methods with dispersion span 0.11 eV, or 26% of r²SCAN+rVV10's value.", "zero_point_term_to_add_eV": {"r²SCAN+rVV10": -0.04}}, {"quantity": "adsorption energy", "definition": "The energy of the adsorbed complex less that of the reactants apart. It's negative where the gas binds, before it reacts. Only places near the reacting sites were searched.", "eV": {"r²SCAN+rVV10": -0.39, "HSE06-D3(BJ)": -0.54, "rev-vdW-DF2": -0.38, "RPBE": 0.24}, "agreement": "The slab's 3 methods with dispersion agree on the sign, and span 0.16 eV, or 41% of r²SCAN+rVV10's value. RPBE, without dispersion, has the opposite sign to r²SCAN+rVV10.", "zero_point_term_to_add_eV": {"r²SCAN+rVV10": 0.01}}, {"quantity": "reaction energy", "definition": "The energy of the path's end less that of the reactants apart. It's negative where the step releases energy. The product is the minimum in which this path ends, and may not be the lowest.", "eV": {"r²SCAN+rVV10": -1.68, "HSE06-D3(BJ)": -1.76, "rev-vdW-DF2": -1.66, "RPBE": -1.1}, "agreement": "The slab's 3 methods with dispersion agree on the sign, and span 0.10 eV, or 6% of r²SCAN+rVV10's value. RPBE, without dispersion, has the same sign as r²SCAN+rVV10.", "zero_point_term_to_add_eV": {"r²SCAN+rVV10": 0.01}}], "rate_constants": {"about": "log₁₀ of rates in s⁻¹ over one saddle at one site, by harmonic transition-state theory. Each takes its method's energies, and r²SCAN+rVV10's quantum vibrations of the atoms that the zero-point terms cover, with those under 50 cm⁻¹ raised to that. The spread is that of the methods with dispersion. It isn't the whole error, since tunnelling, other paths, anharmonic motion and the other atoms' entropy are left out. None is given where a barrier is too low for the theory, or from a molecule that the method binds by under 3kT. They haven't been checked against measurements, and aren't rates of growth or etching.", "tables": [{"of": "From the gas over the saddle. It's for a free site and an ideal gas at 1 Torr, and holds while adsorbed molecules mostly desorb again. None is given where they would mostly fill the site.", "rates": [{"celsius": 400, "log10_per_second": {"r²SCAN+rVV10": 0.8, "HSE06-D3(BJ)": 1.5, "rev-vdW-DF2": 1.1, "RPBE": -3.0}, "spread_in_decades": 0.7}, {"celsius": 600, "log10_per_second": {"r²SCAN+rVV10": 1.1, "HSE06-D3(BJ)": 1.6, "rev-vdW-DF2": 1.3, "RPBE": -1.9}, "spread_in_decades": 0.5}, {"celsius": 800, "log10_per_second": {"r²SCAN+rVV10": 1.3, "HSE06-D3(BJ)": 1.7, "rev-vdW-DF2": 1.4, "RPBE": -1.2}, "spread_in_decades": 0.4}, {"celsius": 1000, "log10_per_second": {"r²SCAN+rVV10": 1.4, "HSE06-D3(BJ)": 1.8, "rev-vdW-DF2": 1.6, "RPBE": -0.6}, "spread_in_decades": 0.4}]}, {"of": "From the adsorbed complex over the saddle. The molecule can desorb instead, so this doesn't rank gases by how readily they react.", "rates": [{"celsius": 400, "log10_per_second": {"r²SCAN+rVV10": 9.0, "HSE06-D3(BJ)": 8.4, "rev-vdW-DF2": 9.3, "RPBE": null}, "spread_in_decades": 0.9}, {"celsius": 600, "log10_per_second": {"r²SCAN+rVV10": 9.6, "HSE06-D3(BJ)": 9.2, "rev-vdW-DF2": 9.9, "RPBE": null}, "spread_in_decades": 0.7}, {"celsius": 800, "log10_per_second": {"r²SCAN+rVV10": 10.1, "HSE06-D3(BJ)": 9.7, "rev-vdW-DF2": 10.3, "RPBE": null}, "spread_in_decades": 0.6}, {"celsius": 1000, "log10_per_second": {"r²SCAN+rVV10": 10.4, "HSE06-D3(BJ)": 10.1, "rev-vdW-DF2": 10.5, "RPBE": null}, "spread_in_decades": 0.4}]}, {"of": "Backwards from the path's end over the saddle.", "rates": [{"celsius": 400, "log10_per_second": {"r²SCAN+rVV10": -0.3, "HSE06-D3(BJ)": -0.3, "rev-vdW-DF2": 0.0, "RPBE": 0.2}, "spread_in_decades": 0.3}, {"celsius": 600, "log10_per_second": {"r²SCAN+rVV10": 2.6, "HSE06-D3(BJ)": 2.6, "rev-vdW-DF2": 2.9, "RPBE": 3.0}, "spread_in_decades": 0.3}, {"celsius": 800, "log10_per_second": {"r²SCAN+rVV10": 4.4, "HSE06-D3(BJ)": 4.4, "rev-vdW-DF2": 4.6, "RPBE": 4.7}, "spread_in_decades": 0.2}, {"celsius": 1000, "log10_per_second": {"r²SCAN+rVV10": 5.7, "HSE06-D3(BJ)": 5.7, "rev-vdW-DF2": 5.9, "RPBE": 5.9}, "spread_in_decades": 0.2}]}]}, "notes": ["In the potential, 1 of the 8 paths that were found reached the product with no saddle.", "HSE06-D3(BJ)'s values are less sure, since the program warned of the adsorbed complex (dispersion reference change)."], "states": {"about": "All of these are r²SCAN+rVV10's, unless a key names another method. An atom's number is its place in the cell, and a bonded neighbour is any atom within about 1.3 times the sum of the covalent radii, which at a saddle can be a mere contact. Energies count from the surface before the step, with any arriving gas far away. An imaginary wavenumber is from DFT's curvature along a direction that the optimiser's model gave, so its size is a lower limit. Stiff vibrations are the harmonic ones above 1300 cm⁻¹, of the atoms around the reacting bonds alone. Bader's charges are left out where their basins were doubtful, and on a slab with covalent bonds between like atoms, where their signs can mislead. Löwdin's are on another scale, and are too positive by the electrons that their orbitals miss, as their mean shows. Atoms' moments are Hirshfeld's. A slab's gap and edges are those of the whole thin slab at its k-points, surface states and underside included, so they aren't the material's own. Those points omit Γ, so they can overstate even the slab's gap, and serve only to compare states. Where a molecule has no bound empty level, its LUMO is a state of its box. The dipole is the whole cell's, and is positive where its positive end is on top.", "in_order": [{"state": "the surface before the step", "is": "a minimum", "bonded_neighbours_Å": {"Si11": "Ga23 2.32, Si27 2.33, Si12 2.34", "Si12": "Si28 2.33, Si11 2.34, Si24 2.34"}, "loewdin_charges_e": {"Si11": 0.19, "Si12": 0.04, "mean of all atoms": 0.04}, "moments_muB": {"cell": 1.0, "Si12": 0.53}, "gap_eV": {"r²SCAN+rVV10": 0.85, "HSE06-D3(BJ)": 1.17}, "band_edges_from_the_vacuum_eV": {"r²SCAN+rVV10": {"highest_filled": -5.12, "lowest_empty": -4.27}, "HSE06-D3(BJ)": {"highest_filled": -5.29, "lowest_empty": -4.12}}, "dipole_e_Å": 0.23}, {"state": "the arriving gas", "is": "a molecule of SiH₂Cl₂", "lengths_Å": {"Si159–Cl160": 2.04}, "stiff_vibrations_per_cm": [2268, 2280], "bonded_neighbours_Å": {"Si159": "H162 1.47, H163 1.47, Cl160 2.04, Cl161 2.04", "Cl160": "Si159 2.04"}, "loewdin_charges_e": {"Si159": 0.97, "Cl160": -0.24, "mean of all atoms": 0.07}, "homo_lumo_gap_eV": {"r²SCAN+rVV10": 7.38, "HSE06-D3(BJ)": 8.03}}, {"state": "the adsorbed complex", "is": "a minimum off the path, the lowest that was found with the gas whole, which may lie at another site", "energy_eV": -0.39, "lengths_Å": {"Si159–Cl160": 2.06, "Cl160–Si11": 3.23, "Si159–Si11": 3.8}, "stiff_vibrations_per_cm": [2264, 2281], "bonded_neighbours_Å": {"Si11": "Ga23 2.32, Si27 2.33, Si12 2.34", "Si159": "H163 1.47, H162 1.47, Cl161 2.04, Cl160 2.06", "Cl160": "Si159 2.06"}, "loewdin_charges_e": {"Si11": 0.19, "Si159": 0.94, "Cl160": -0.21, "mean of all atoms": 0.04}, "moments_muB": {"cell": 1.0, "Si12": 0.54}, "gap_eV": {"r²SCAN+rVV10": 0.91, "HSE06-D3(BJ)": 1.23}, "dipole_e_Å": 0.44}, {"state": "the path's start", "is": "a minimum", "energy_eV": -0.2, "lengths_Å": {"Si159–Si11": 3.66, "Cl160–Si12": 2.66, "Si159–Cl160": 2.1}}, {"state": "the saddle", "is": "a saddle", "energy_eV": 0.03, "lengths_Å": {"Si159–Si11": 2.72, "Cl160–Si12": 2.26, "Si159–Cl160": 2.32}, "angles_deg": {"Cl160–Si159–Si11": 82, "Si159–Cl160–Si12": 98}, "imaginary_wavenumber_per_cm": 151, "stiff_vibrations_per_cm": [2162, 2250], "bonded_neighbours_Å": {"Si11": "Si27 2.33, Si12 2.34, Si159 2.72, Ga23 2.38", "Si12": "Cl160 2.26, Si28 2.33, Si24 2.33, Si11 2.34", "Si159": "H163 1.47, H162 1.48, Cl161 2.09, Cl160 2.32, Si11 2.72", "Cl160": "Si12 2.26, Si159 2.32"}, "loewdin_charges_e": {"Si11": 0.01, "Si12": 0.29, "Si159": 0.78, "Cl160": -0.08, "mean of all atoms": 0.04}, "moments_muB": {"cell": 1.0, "Si11": 0.22, "Si159": 0.17}, "gap_eV": {"r²SCAN+rVV10": 0.59, "HSE06-D3(BJ)": 0.91}, "dipole_e_Å": 0.09}, {"state": "the path's end", "is": "a minimum", "energy_eV": -1.68, "lengths_Å": {"Si159–Si11": 2.33, "Cl160–Si12": 2.08, "Si159–Cl160": 3.96}, "stiff_vibrations_per_cm": [2201, 2217], "bonded_neighbours_Å": {"Si11": "Si159 2.33, Si27 2.34, Si12 2.38, Ga23 2.44", "Si12": "Cl160 2.08, Si28 2.34, Si24 2.35, Si11 2.38", "Si159": "H163 1.48, H162 1.48, Cl161 2.07, Si11 2.33", "Cl160": "Si12 2.08"}, "loewdin_charges_e": {"Si11": -0.01, "Si12": 0.38, "Si159": 0.64, "Cl160": -0.24, "mean of all atoms": 0.04}, "moments_muB": {"cell": 1.0, "Ga23": 0.16, "Si39": 0.16, "Si11": 0.12}, "gap_eV": {"r²SCAN+rVV10": 0.3, "HSE06-D3(BJ)": 0.62}, "dipole_e_Å": -0.12}]}, "structures": {"about": "Positions in Å of the reacting groups and the atoms that hold them, with the vacuum along +z. The slab is periodic in its plane, so two bonded atoms may be printed a cell apart. The minima and saddles are r²SCAN+rVV10's.", "the path's start": "Si11 8.36 7.70 14.96; Si12 10.68 7.69 14.63; Ga23 7.68 5.67 13.91; Si24 11.45 5.68 13.75; Si27 7.80 9.63 13.77; Si28 11.47 9.67 13.71; Si159 10.11 6.92 18.08; Cl160 11.75 7.74 17.07; Cl161 10.81 6.26 19.87; H162 9.14 8.00 18.29; H163 9.63 5.79 17.27", "the saddle": "Si11 8.44 7.66 14.86; Si12 10.78 7.70 14.73; Ga23 7.65 5.63 13.89; Si24 11.47 5.69 13.77; Si27 7.80 9.61 13.75; Si28 11.48 9.68 13.72; Si159 8.78 7.58 17.57; Cl160 11.02 7.78 16.98; Cl161 9.36 7.81 19.57; H162 7.81 8.69 17.50; H163 8.38 6.16 17.51", "the path's end": "Si11 8.51 7.69 14.94; Si12 10.90 7.71 14.94; Ga23 7.71 5.66 13.85; Si24 11.46 5.74 13.78; Si27 7.81 9.60 13.77; Si28 11.46 9.64 13.74; Si159 7.73 7.36 17.11; Cl160 11.67 7.72 16.88; Cl161 8.05 9.02 18.30; H162 6.28 7.08 17.11; H163 8.46 6.22 17.72"}, "run_times": ["relaxations with the learned potential PET-MAD and D3(BJ) (158 atoms): 66 s on 8 vCPUs (AMD EPYC).", "search for the step's paths with the learned potential PET-MAD and D3(BJ) (163 atoms): 3,404 s on 16 vCPUs (AMD EPYC).", "r²SCAN+rVV10 relaxation in our DFT code, with the learned potential PET-MAD choosing the steps, 4 runs (158 to 163 atoms): 269 to 559 s each on 16 vCPUs (AMD EPYC, Intel Xeon).", "r²SCAN+rVV10 single point in our DFT code, with a search for lower electronic states, 7 runs (158 to 163 atoms): 221 to 691 s each on 16 vCPUs (AMD EPYC).", "r²SCAN+rVV10 relaxation of a molecule in our DFT code, with the learned potential PET-MAD choosing the steps (5 atoms): 17 s on 8 vCPUs (AMD EPYC).", "r²SCAN+rVV10 single point of a molecule in our DFT code, with a search for lower electronic states (5 atoms): 21 s on 8 vCPUs (AMD EPYC).", "r²SCAN+rVV10 search for saddles and their ends in our DFT code, with the learned potential PET-MAD choosing the steps (163 atoms): 9,826 s on 16 vCPUs (AMD EPYC).", "rev-vdW-DF2 single point of a molecule in our DFT code, with a search for lower electronic states (5 atoms): 11 s on 8 vCPUs (AMD EPYC).", "RPBE single point of a molecule in our DFT code, with a search for lower electronic states (5 atoms): 7 s on 8 vCPUs (AMD EPYC).", "HSE06-D3(BJ) single point of a molecule in our DFT code, with a search for lower electronic states (5 atoms): 16 s on 8 vCPUs (AMD EPYC).", "rev-vdW-DF2 single point in our DFT code, with a search for lower electronic states (158 atoms): 162 s on 16 vCPUs (AMD EPYC).", "RPBE single point in our DFT code, with a search for lower electronic states (158 atoms): 88 s on 16 vCPUs (AMD EPYC).", "HSE06-D3(BJ) single point in our DFT code, with a search for lower electronic states (158 atoms): 20 s on one H200.", "rev-vdW-DF2 single points on 3 structures in our DFT code, with a search for lower electronic states (163 atoms): 736 s on 16 vCPUs (AMD EPYC).", "RPBE single points on 3 structures in our DFT code, with a search for lower electronic states (163 atoms): 491 s on 16 vCPUs (AMD EPYC).", "HSE06-D3(BJ) single points on 3 structures in our DFT code, with a search for lower electronic states (163 atoms): 64 s on one H200.", "r²SCAN+rVV10 force constants by finite differences in our DFT code, 4 runs (158 to 163 atoms): 1,241 to 3,061 s each on 16 vCPUs (AMD EPYC, Intel Xeon).", "r²SCAN+rVV10 force constants by finite differences in our DFT code (5 atoms): 58 s on 8 vCPUs (AMD EPYC)."]}